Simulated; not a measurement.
{"formula": "UTa3O10", "space_group": "Fddd", "property": "magnetic ordering temperature, exchange couplings and magnons", "method": {"name": "r²SCAN+U (U = 1 eV on uranium) fit to collinear orders' energies, with a classical Monte Carlo", "program": "The DFT code and UppASD 6.0.2", "known_error": "Our tests had too few crystals with such spins to give its error."}, "notes": ["These values belong to the calculated collinear order, which may well not be the real one, and another order would have others.", "The couplings are from the energies of collinear orders, with the relaxed crystal held. 13 runs were made, in cells of up to 56 atoms. The k-meshes have 18 to 27 points.", "The Curie–Weiss temperature is much rougher than an ordering temperature, and can have the wrong sign where couplings compete.", "With the same couplings, quantum spins S would have mean-field and Curie–Weiss temperatures (S + 1)/S times as large as these classical ones.", "With a U the couplings and magnons may still be too strong. Classical spins order too low, which can hide that in the temperature.", "The remaining notes are on the crystal's structure and ground state.", "The ground state's moments on uranium are the spins alone, without the orbital moments that spin–orbit coupling brings. The real moments on uranium, and their order, may be quite different, or they may vanish.", "In our tests on UO₂, CeO₂ and CeF₃, the gap in r²SCAN+U was about 1 to 3 eV too narrow (against the measured gaps in Chen and Kaltsoyannis, J. Phys. Chem. C 126, 11426, 2022; Lukens et al., Chemical Science, 2023; and Itoh et al., Journal of Luminescence, 2009).", "With spin–orbit coupling a gap in r²SCAN+U is usually too narrow, so it needn't be nearer the real one than the gap without.", "r²SCAN+U can choose the wrong magnetic order, or give one to a crystal that really has none."], "caution": "The crystal's structure or ground state is in some doubt; see the notes after the results.", "values": {"curie_temperature_K": null}, "structure": {"origin_choice": 2, "cell": {"a": 7.437, "b": 12.886, "c": 15.805}, "sites": [["U", "8a", 0.125, 0.125, 0.125], ["Ta", "8b", 0.125, 0.125, 0.625], ["Ta", "16g", 0.125, 0.125, 0.384], ["O", "16f", 0.125, 0.3285, 0.125], ["O", "16g", 0.125, 0.125, 0.006], ["O", "16g", 0.125, 0.125, 0.501], ["O", "32h", 0.0732, 0.2737, 0.8773]], "relaxed_in": "r²SCAN+U (U = 1 eV on uranium)", "starting_structure": "a calculated one from the Open Quantum Materials Database"}, "ground_state": {"method": "r²SCAN+U", "program": "dft", "energy_above_hull_meV_per_atom": 0, "magnetic_order": "ferromagnetic", "kind_of_order_is_decided_in_this_method": false}, "notes_on_the_results": {"notes": ["Because of the f moments of U, none of the figures below is given as a value.", "They are fitted to E = −Σ J e·e over pairs of unit vectors, so a positive J favours parallel spins. There are 5 couplings, out to 8.7 Å, which take in those of longer bonds. Of the couplings, 2 are too small to tell from none, and taken as none. The fit misses the energies by 0.00 meV per spin, where those energies span 0.05 meV per spin. The spins are U 1.0 μB, by the orders' net moments. Spin–orbit coupling is left out, and the functional describes the f moments of U badly, so what follows may be far from the truth.", "The chief couplings in meV, each with the first atom's number of such neighbours: U–U +0.01 (4 at 5.43 Å), −0.01 (2 at 7.44 Å), 0.00 (4 at 7.44 Å).", "All of one atom's couplings add up to: U +0.01 meV.", "Cooled in UppASD, the model ends in a spiral with a period of about 15 Å, 0.01 meV per spin below this order. That gain is 63.7% of the cooled state's energy. In that state the U–U pairs at 5.43 Å that are parallel in this order have a mean cosine of +0.71, and the U–U pairs at 7.44 Å that are parallel in this order have a mean cosine of −0.33.", "In a classical Monte Carlo (UppASD) the cooled state orders at 0.09 K, against 0.16 K in mean field. That state isn't the collinear order that was calculated. The Curie–Weiss temperature is +0.06 K for these classical spins.", "The remaining notes are on the crystal's structure and ground state.", "The magnetic order is undecided, since the lowest states are too close to rank with confidence."]}, "run_times": {"this_property": ["r²SCAN+U single point, 2 runs (28 atoms, 3×3×3 k-mesh, spin-polarised): 66 s to 1.9 min each on 4 vCPUs (Intel Xeon).", "r²SCAN+U single point, 11 runs (56 atoms, spin-polarised): from 60 s to 2.5 min (both of those: 18 k-points) on 16 vCPUs (Intel Xeon), summing to 17 min.", "UppASD, classical Heisenberg Monte Carlo temperature scan with the model's ground state (2 spins and 10 couplings per cell, supercells of some thousands of spins): 31 s on 16 vCPUs (AMD EPYC).", "Together these used 4.9 vCPU-hours."]}}